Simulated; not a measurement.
{"formula": "Mg7Pd", "space_group": "R-3m", "property": "Bader charges", "method": {"name": "r²SCAN, with Bader's analysis of the density", "program": "our DFT code", "known_error": "In our tests on over 100 crystals, our DFT code's and VASP's mean charges of an element differed by 0.01 e in the median, and by about 0.3 e at most, in perchlorates, where our DFT code's match a calculation with all the electrons."}, "notes": ["Sites are numbered by element in the order of the structure's list, and are given only where an element's atoms differ by 0.05 e or more.", "A Bader charge is not an oxidation state: in a salt it's usually smaller, and in an alloy it also counts how the atoms share the space.", "Our own script averages the atoms' charges, and gives any maximum of the density on a bond between two like atoms of a non-metal or metalloid to those atoms.", "Electrons between the atoms, as in an electride, count as an atom's unless the density has a maximum there."], "structure": {"cell": {"a": 4.845, "c": 23.675}, "sites": [["Mg", "3a", 0, 0, 0], ["Mg", "6c", 0, 0, 0.1308], ["Mg", "6c", 0, 0, 0.2518], ["Mg", "6c", 0, 0, 0.3835], ["Pd", "3b", 0, 0, 0.5]], "relaxed_in": "r²SCAN", "starting_structure": "a calculated one from the Alexandria database"}, "values": {"mean_charges_e": {"Mg": 0.59, "Pd": -4.14}, "charges_of_unlike_sites_e": {"Mg1": -0.62, "Mg2": 1.41, "Mg3": 0.37, "Mg4": 0.6}, "mean_basin_volumes_Å3": {"Mg": 15.5, "Pd": 52.2}}, "ground_state": {"method": "r²SCAN", "program": "our DFT code", "energy_above_hull_meV_per_atom": 58, "magnetic_order": "none"}, "run_times": {"this_property": ["Our DFT code, r²SCAN single point with Bader charges (8 atoms, 500 k-points): 27 s on 4 vCPUs (AMD EPYC)."]}}